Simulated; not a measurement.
{"formula": "LiRh2Be2", "space_group": "P4/mbm", "property": "electric field gradients and quadrupole couplings", "method": {"name": "r²SCAN", "program": "dft", "known_error": "In our tests on 74 crystals, 83 quadrupole couplings of various elements lay typically 10% from the measured ones, and within 25% four times in five, though small ones can be far off."}, "notes": ["The gradients are for atoms at rest. Vzz is the tensor's principal value of largest size. A coupling is the size of eQVzz/h, for the isotope's tabulated quadrupole moment Q (Stone, IAEA, INDC(NDS)-0833, 2021)."], "caution": "Some of these results are doubtful; see the notes after them.", "structure": {"cell": {"a": 6.08, "c": 2.913}, "sites": [["Li", "2a", 0, 0, 0], ["Rh", "4h", 0.1684, 0.6684, 0.5], ["Be", "4g", 0.374, 0.874, 0]], "relaxed_in": "r²SCAN", "starting_structure": "a calculated one from the Open Quantum Materials Database"}, "values": {"sites": {"Li": {"Vzz_1e21_V_per_m2": 0.03}, "Rh": {"Vzz_1e21_V_per_m2": -3.02, "asymmetry": 0.92}, "Be": {"Vzz_1e21_V_per_m2": 0.07, "asymmetry": 0.04, "isotope": "9Be", "quadrupole_coupling_size_MHz": 0.089, "highest_NQR_line_MHz": 0.044}}}, "ground_state": {"method": "r²SCAN", "program": "dft", "energy_above_hull_meV_per_atom": 0, "magnetic_order": "none"}, "notes_on_the_results": {"notes": ["At Rh and Be, a coarser mesh of k-points may change the gradient by up to a quarter, or by 0.04 × 10²¹ V/m² where it is small.", "At Li the asymmetry comes out as 0.00, with Vzz along c, and 7Li's coupling and highest NQR line as 0.03 and 0.015 MHz. Only Vzz is given as a value, and it shows only that the gradient is near zero, since in a metal so small a one may be mostly the k-mesh's noise.", "Where the asymmetry is near 1, Vzz's sign and axis say little."]}, "run_times": {"this_property": ["r²SCAN single point with electric field gradients (10 atoms, 3,600 k-points): 18 s on 16 vCPUs (Intel Xeon).", "r²SCAN single point with electric field gradients (10 atoms, 1,782 k-points): 28 s on 4 vCPUs (Intel Xeon).", "Together these used 6.7 vCPU-minutes."]}}